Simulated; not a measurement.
{"formula": "CsReF6", "space_group": "R-3", "property": "orbital make-up of the electronic states", "method": {"name": "r²SCAN, with Löwdin's projections of the states", "program": "our DFT code", "known_error": "In our tests on 61 crystals, our DFT code and VASP agreed within 0.05 eV on a centre and 1 point on a share nine times in ten, but another choice of orbitals often changes a share by 10 to 60% of itself, and typically moves a centre by 0.1 eV, or by 0.3 for an early metal's d and 0.7 for a metal's p."}, "notes": ["Our DFT code projects the states on free atoms' orbitals, made orthogonal by Löwdin's method, and our own script averages over energy, so counts and shares are approximate.", "A shell's centre is the mean energy of the middle 80% of its filled states, over all its element's atoms, and its marks are the means around their 10% and 90% points. Its count includes its share of the bonds, so a formally empty shell has one too.", "What a shell has below the lowest energy that is counted, as in the 2s bands of N, O and F, is left out, so its count can be short.", "Energies are from the valence-band top, and states are counted down to −12 eV, or −17 for Cs 5p. A shell may have gaps between its marks, so its centre is a mean and needn't be a level. Weight in a distant band can pull a mark far out, and the centre too.", "The shares of the highest filled and the lowest empty state are means over any states that are degenerate with them. Those within 0.3 eV can differ, since a flatter band nearby can outweigh that state.", "The rest of the states lies in shells that aren't named, such as most elements' outer s, or in no orbital, as between the atoms. Most metals' empty p shells aren't projected on, so their neighbours' counts and shares take in part of that weight.", "The empty d shell of Cs isn't projected on, so the other atoms' shares take in part of that weight.", "These states are calculated without spin–orbit coupling, which would split Cs 5p and Re 5d.", "The remaining notes are on the crystal's structure and ground state.", "The magnetic orders were compared without spin–orbit coupling, which is strong on Re, and can change which is lowest.", "r²SCAN can choose the wrong magnetic order, or give one to a crystal that really has none."], "caution": "The crystal's structure or ground state is in some doubt; see the notes after the results.", "structure": {"cell": {"a": 7.857, "c": 8.057}, "sites": [["Cs", "3a", 0, 0, 0], ["Re", "3b", 0, 0, 0.5], ["F", "18f", 0.0501, 0.2146, 0.639]], "relaxed_in": "r²SCAN", "starting_structure": "a measured one from the Crystallography Open Database"}, "values": {"filled_shells": {"Cs 5p": {"electrons_per_atom": 6.0, "centre_eV": -6.78, "lower_mark_eV": -7.5, "upper_mark_eV": -5.5}, "Re 5d": {"electrons_per_atom": 4.0, "centre_eV": -5.02, "lower_mark_eV": -7.8, "upper_mark_eV": 0.0}, "F 2p": {"electrons_per_atom": 5.5, "centre_eV": -5.1, "lower_mark_eV": -7.3, "upper_mark_eV": -3.8}}, "shares_within_0.3_eV_of_the_valence_band_top_percent": {"Re 5d": 61, "F 2p": 36, "the rest": 3}, "shares_within_0.3_eV_of_the_conduction_band_bottom_percent": {"Re 5d": 66, "F 2p": 32, "the rest": 3}, "shares_of_the_highest_filled_state_percent": {"Re 5d": 61, "F 2p": 37, "the rest": 2}, "shares_of_the_lowest_empty_state_percent": {"Re 5d": 66, "F 2p": 31, "the rest": 3}, "other_spins_edge_below_the_valence_band_top_eV": 3.49, "other_spins_edge_above_the_conduction_band_bottom_eV": 0.81, "top_and_bottom_have_opposite_spins": false}, "ground_state": {"method": "r²SCAN", "program": "our DFT code", "energy_above_hull_meV_per_atom": 0, "magnetic_order": "ferromagnetic", "kind_of_order_is_decided_in_this_method": false}, "notes_on_the_results": {"notes": ["The highest energy at which Cs 5p holds most of the states is −7.03 eV, with no empty range between that and the next filled states.", "The remaining notes are on the crystal's structure and ground state.", "The magnetic order is undecided, since the lowest states are too close to rank with confidence.", "A distortion to a lower symmetry strains the crystal by up to 2.9% and shifts atoms by up to 0.09 Å, which is averaged out in the structure that is given.", "Without a U, the gap in r²SCAN of a compound with moments on an open d shell can be several times too narrow."]}, "run_times": {"this_property": ["Our DFT code, r²SCAN single point with density of states (8 atoms, 6×6×6 k-mesh, 11×11×11 k-mesh for the density of states, spin-polarised): 49 s on 16 vCPUs (AMD EPYC)."]}}